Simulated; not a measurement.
{"material": "amorphous La₀.₉Ti₀.₁O₀.₉₄N₀.₄ on 4H-SiC", "family": "amorphous insulators on GaN and silicon carbide", "design": {"channel": "4H-SiC", "host": "La", "guest": "Ti", "share": 0.1, "nitrogen": 0.3}, "what": "one cell of amorphous La₀.₉Ti₀.₁O₀.₉₄N₀.₄", "formula": "La36Ti4N16O38", "method": "Quenched from the melt with the learned potential PET-MAD, which also gave the vibrations, and relaxed with its cell in r²SCAN (our DFT code). The gap with vibrations is from one snapshot, so its difference from the gap at rest is noisy. A gap is at Γ. It passes over one filled level for every 20 anions, and up to as many empty ones that are spread over fewer than ten atoms. The optical permittivity is from r²SCAN in VASP.", "check_against_measurements": {"summary": "Barriers for holes were compared with 18 photoemission values from three groups, mostly of simple oxides on GaN. A change of insulator within one group's values was 0.63 eV off, against 1.03 eV for predicting no change, but among the metal oxides alone it was hardly better than predicting no change. Barriers for electrons failed the same check (1.6 eV off, no better than no change), and oxynitrides, the interface's own dipole and the other properties are unchecked.", "properties": {"barrier for holes": {"bar": "missed, with an error in a change of 0.63 eV, where 0.5 was allowed and predicting no change gives 1.03", "least_change_taken_as_resolved": "0.65 eV"}}, "failed": {"barrier for electrons": "an error in a change of 1.63 eV, against a bar of 0.50 and 1.60 for predicting no change"}}, "known_limit": "Against 12 measured cases on GaN and SiC, ten of this method's conduction edges were within about 0.8 eV, as often high as low. MgO's was about 3 eV too low, and that of an oxide of Al and Ti 1.5 eV too high. So a change in the barrier for electrons between insulators was no better than predicting none.", "caveats": ["By our own rule, a cell is partly crystallised if its cations' strongest Bragg peak is over half a perfect crystal's. Glassy ones have 0.15 to 0.4 of it, and some lie between.", "The hybrid's gaps of these glasses can miss those of real films by about 2 eV either way. Silica's is 9.9 eV against a measured 8.9 (Afanas'ev and Stesmans, 2000), and MgO's barriers on GaN are 2.3 eV for holes and 0.1 for electrons, against a measured 1.2 and 2.8 (Supardan and colleagues, 2019)."], "quench_ps": 13.8, "partly_crystallised": false, "density_g_cm3": 5.729, "optical_permittivity_zz": 4.811, "gap_ev": {"r2scan": 2.285, "hse06": 3.005, "dielectric_dependent_pbe0": 3.435, "dielectric_dependent_pbe0_with_vibrations": 3.222}, "cations": {"La": {"anions_around": 5.611, "median_bond_angstrom": 2.465}, "Ti": {"anions_around": 4.0, "median_bond_angstrom": 1.885}}, "largest_force_left_ev_angstrom": 0.045, "structure_from_learned_potential": {"lattice_angstrom": [[11.997, 0.0, 0.0], [0.0, 11.997, 0.0], [0.0, 0.0, 11.997]], "sites_fractional": [["O", 0.764, 0.059, 0.3746], ["La", 0.0912, 0.9216, 0.5914], ["La", 0.6765, 0.3775, 0.6459], ["Ti", 0.3268, 0.7616, 0.0877], ["La", 0.6668, 0.2459, 0.3587], ["Ti", 0.844, 0.7349, 0.6024], ["N", 0.1476, 0.1416, 0.9088], ["O", 0.0814, 0.3798, 0.0773], ["La", 0.3678, 0.7758, 0.3804], ["O", 0.5147, 0.6387, 0.3313], ["La", 0.5229, 0.3461, 0.9104], ["La", 0.5512, 0.6396, 0.6536], ["La", 0.036, 0.6896, 0.3804], ["N", 0.5951, 0.4949, 0.784], ["N", 0.0152, 0.5767, 0.2251], ["La", 0.1558, 0.3695, 0.4179], ["O", 0.409, 0.4439, 0.0434], ["La", 0.501, 0.0193, 0.1895], ["La", 0.9496, 0.1657, 0.4202], ["O", 0.6608, 0.2283, 0.8181], ["O", 0.9931, 0.073, 0.242], ["N", 0.9014, 0.1426, 0.9344], ["N", 0.1837, 0.7861, 0.7156], ["Ti", 0.0205, 0.053, 0.8822], ["La", 0.847, 0.1874, 0.7346], ["N", 0.3944, 0.4783, 0.6241], ["La", 0.1885, 0.5381, 0.1486], ["La", 0.5441, 0.1032, 0.7305], ["La", 0.3939, 0.2898, 0.1834], ["N", 0.4908, 0.1834, 0.0458], ["O", 0.2505, 0.1447, 0.1587], ["La", 0.1681, 0.1865, 0.6976], ["O", 0.6679, 0.4274, 0.0153], ["La", 0.5725, 0.5393, 0.1434], ["La", 0.0785, 0.7193, 0.8593], ["O", 0.7411, 0.7481, 0.9632], ["La", 0.7136, 0.1765, 0.0283], ["N", 0.4624, 0.6893, 0.0491], ["N", 0.3766, 0.9104, 0.0708], ["La", 0.0719, 0.1923, 0.1105], ["O", 0.474, 0.7391, 0.8068], ["O", 0.1002, 0.5265, 0.7652], ["O", 0.9916, 0.8946, 0.9189], ["O", 0.0088, 0.3069, 0.3061], ["La", 0.384, 0.5903, 0.9012], ["La", 0.8183, 0.8763, 0.8379], ["O", 0.785, 0.2479, 0.5305], ["O", 0.7749, 0.2513, 0.2033], ["N", 0.6705, 0.9927, 0.0881], ["O", 0.2878, 0.2698, 0.5415], ["O", 0.899, 0.8724, 0.5565], ["La", 0.71, 0.6456, 0.385], ["O", 0.266, 0.0323, 0.6367], ["La", 0.3636, 0.8707, 0.702], ["La", 0.8874, 0.7026, 0.1295], ["O", 0.5196, 0.2582, 0.5775], ["O", 0.2946, 0.4324, 0.2924], ["O", 0.5455, 0.3925, 0.2776], ["O", 0.8824, 0.6226, 0.4995], ["N", 0.0087, 0.0674, 0.7262], ["O", 0.508, 0.9905, 0.5701], ["O", 0.0027, 0.8342, 0.2291], ["O", 0.3624, 0.9586, 0.3369], ["La", 0.7033, 0.9488, 0.5277], ["La", 0.5541, 0.8436, 0.9663], ["O", 0.2677, 0.7158, 0.2256], ["La", 0.8983, 0.422, 0.179], ["La", 0.1502, 0.9564, 0.2793], ["La", 0.3734, 0.0947, 0.471], ["N", 0.6946, 0.7564, 0.5649], ["La", 0.9662, 0.4779, 0.6162], ["O", 0.6271, 0.5025, 0.5077], ["O", 0.7781, 0.7905, 0.2806], ["O", 0.174, 0.8222, 0.4306], ["La", 0.0184, 0.402, 0.8923], ["O", 0.0415, 0.2947, 0.5747], ["O", 0.7231, 0.0127, 0.7131], ["La", 0.2351, 0.6064, 0.6293], ["O", 0.9277, 0.5401, 0.9906], ["O", 0.763, 0.5638, 0.208], ["N", 0.2329, 0.6746, 0.9906], ["Ti", 0.3943, 0.3274, 0.6385], ["N", 0.8618, 0.3982, 0.7664], ["La", 0.8284, 0.9645, 0.2187], ["N", 0.1193, 0.541, 0.4944], ["N", 0.8775, 0.7061, 0.7506], ["La", 0.7613, 0.5549, 0.8809], ["O", 0.3797, 0.2534, 0.7751], ["O", 0.4545, 0.9808, 0.8427], ["La", 0.3306, 0.0811, 0.9674], ["O", 0.1148, 0.0614, 0.4447], ["O", 0.4915, 0.1657, 0.3236], ["La", 0.45, 0.4818, 0.4177], ["O", 0.39, 0.7229, 0.5644]]}, "structure_after_r2scan": {"lattice_angstrom": [[11.771, -0.174, 0.086], [-0.174, 12.37, 0.402], [0.086, 0.402, 12.007]], "sites_fractional": [["O", 0.6819, 0.038, 0.3295], ["La", 0.1014, 0.9055, 0.5978], ["La", 0.6871, 0.384, 0.661], ["Ti", 0.3311, 0.7477, 0.103], ["La", 0.6653, 0.235, 0.3461], ["Ti", 0.8549, 0.7951, 0.546], ["N", 0.1484, 0.0967, 0.9262], ["O", 0.0664, 0.3733, 0.074], ["La", 0.3778, 0.776, 0.3778], ["O", 0.5151, 0.6296, 0.3367], ["La", 0.5104, 0.345, 0.9188], ["La", 0.5621, 0.6432, 0.6414], ["La", 0.0696, 0.6846, 0.3507], ["N", 0.5949, 0.4912, 0.7771], ["N", 0.0229, 0.5721, 0.2076], ["La", 0.1369, 0.3721, 0.4542], ["O", 0.4001, 0.4415, 0.046], ["La", 0.5121, 0.0228, 0.2091], ["La", 0.9624, 0.1402, 0.4285], ["O", 0.6666, 0.2349, 0.816], ["O", 0.9947, 0.071, 0.2453], ["N", 0.9087, 0.1285, 0.9527], ["N", 0.205, 0.7837, 0.7221], ["Ti", 0.009, 0.0222, 0.9062], ["La", 0.8592, 0.1661, 0.7171], ["N", 0.3776, 0.4786, 0.6159], ["La", 0.1941, 0.5185, 0.1482], ["La", 0.5412, 0.1144, 0.7418], ["La", 0.3808, 0.2807, 0.1921], ["N", 0.4857, 0.1899, 0.0541], ["O", 0.2415, 0.1288, 0.1624], ["La", 0.168, 0.1592, 0.721], ["O", 0.6609, 0.4317, 0.0145], ["La", 0.5715, 0.5315, 0.1472], ["La", 0.0894, 0.7233, 0.8676], ["O", 0.7412, 0.7442, 0.9397], ["La", 0.7173, 0.1735, 0.0188], ["N", 0.4675, 0.6845, 0.055], ["N", 0.377, 0.895, 0.1037], ["La", 0.0597, 0.1846, 0.0932], ["O", 0.4964, 0.7371, 0.803], ["O", 0.1026, 0.5556, 0.767], ["O", 0.9701, 0.8676, 0.9462], ["O", 0.9879, 0.315, 0.3427], ["La", 0.3901, 0.6029, 0.905], ["La", 0.8242, 0.8703, 0.8069], ["O", 0.7746, 0.172, 0.5185], ["O", 0.7795, 0.2434, 0.1919], ["N", 0.6673, 0.9929, 0.0796], ["O", 0.2757, 0.2636, 0.5631], ["O", 0.8962, 0.9384, 0.4992], ["La", 0.7138, 0.6562, 0.3668], ["O", 0.2584, 0.0214, 0.6503], ["La", 0.3843, 0.8708, 0.7071], ["La", 0.9005, 0.7121, 0.1083], ["O", 0.5163, 0.284, 0.58], ["O", 0.284, 0.4117, 0.3111], ["O", 0.5461, 0.3846, 0.2802], ["O", 0.893, 0.6812, 0.46], ["N", 0.9929, 0.029, 0.751], ["O", 0.4964, 0.0148, 0.5847], ["O", 0.0135, 0.8338, 0.2217], ["O", 0.3705, 0.9582, 0.3518], ["La", 0.6827, 0.9858, 0.5228], ["La", 0.5685, 0.8469, 0.9802], ["O", 0.2685, 0.6877, 0.2422], ["La", 0.901, 0.421, 0.1953], ["La", 0.1599, 0.9632, 0.2735], ["La", 0.3501, 0.0957, 0.4749], ["N", 0.6989, 0.7874, 0.549], ["La", 0.9489, 0.5646, 0.6261], ["O", 0.6493, 0.5164, 0.5154], ["O", 0.7665, 0.7862, 0.2276], ["O", 0.1878, 0.8058, 0.4468], ["La", 0.0127, 0.4254, 0.8825], ["O", 0.0241, 0.233, 0.5996], ["O", 0.7196, 0.0184, 0.7211], ["La", 0.2382, 0.621, 0.6205], ["O", 0.9382, 0.5671, 0.9634], ["O", 0.7626, 0.5574, 0.2082], ["N", 0.2372, 0.6746, 0.9991], ["Ti", 0.3866, 0.3313, 0.6452], ["N", 0.86, 0.4385, 0.7602], ["La", 0.821, 0.9625, 0.2095], ["N", 0.1037, 0.5436, 0.5051], ["N", 0.9243, 0.7587, 0.6846], ["La", 0.7473, 0.5558, 0.8893], ["O", 0.3761, 0.2522, 0.7847], ["O", 0.4601, 0.9776, 0.8562], ["La", 0.335, 0.0616, 0.9901], ["O", 0.144, 0.0527, 0.4399], ["O", 0.4757, 0.1708, 0.3273], ["La", 0.4573, 0.4667, 0.4224], ["O", 0.4075, 0.7345, 0.565]]}, "run_times": ["r²SCAN and HSE06 on the channel's crystal in our DFT code (8 atoms): 8 s on 16 vCPUs (Intel Xeon).", "melt, quench and vibrations of the glass with PET-MAD, 6 runs (94 atoms): 1,612 to 3,004 s each on 4 vCPUs (AMD EPYC).", "r²SCAN relaxation of the glass in our DFT code, 6 runs (94 atoms): 431 to 1,083 s each on 16 vCPUs (Intel Xeon).", "levels of the glass in our DFT code, once with HSE06 and twice with dielectric-dependent PBE0, 6 runs (94 atoms): 451 to 724 s each on 16 vCPUs (Intel Xeon).", "melt and quench of the insulator on the channel with PET-MAD, 10 runs (270 atoms): 1,192 to 2,024 s each on 16 vCPUs (AMD EPYC).", "r²SCAN relaxation of the stack in our DFT code, 10 runs (366 atoms): 416 to 1,172 s each on 16 vCPUs (Intel Xeon)."]}